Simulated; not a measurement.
{"formula": "CaLaNS", "space_group": "R3m", "property": "Pockels effect", "method": {"name": "r²SCAN perturbation theory for χ⁽²⁾, the Raman tensors, the Born charges and the vibrations at Γ, in a clamped cell at 0 K and at low optical frequency", "program": "The DFT code, with our own scripts for combining those by Veithen, Gonze and Ghosez's formula", "known_error": "In our tests on ten bulk crystals with gaps over 1.5 eV in r²SCAN, a main entry was typically 16% from the measured one and 0.6 to 1.3 times it, but three or four times off against films of AlN and GaN, and other entries were rougher."}, "notes": ["r is in Voigt's notation, with x along a and z along c. Symmetry gives the entries that aren't listed, and all change sign in the inverted crystal.", "Each largest value is over all polarisations of the light and directions of the field. The field's sense, which isn't given, is the one that makes r positive, and its parts' signs follow that.", "A field E changes the refractive index n by −n³rE/2.", "The remaining notes are on the crystal's structure and ground state.", "The gap in r²SCAN is typically 20 to 30% too narrow, by our tests."], "structure": {"cell": {"a": 3.855, "c": 19.351}, "sites": [["Ca", "3a", 0, 0, 0], ["La", "3a", 0, 0, 0.4754], ["N", "3a", 0, 0, 0.7494], ["S", "3a", 0, 0, 0.2471]], "relaxed_in": "r²SCAN", "starting_structure": "a calculated one from the Alexandria database"}, "values": {"largest_r_pm_per_V": 3.24, "largest_n3r_pm_per_V": 52.1, "largest_n3r_over_the_permittivity_along_the_field_pm_per_V": 2.7, "of_the_largest_r": {"light_polarised": "at θ = 81° from z and φ = −30° from x", "field": "at θ = 69° from z and φ = −30° from x", "electrons_part_pm_per_V": 0.33, "ions_part_pm_per_V": 2.91, "clamped_permittivity_along_the_field": 24.1, "vibrations_that_give_most": [{"frequency_cm-1": 256, "part_pm_per_V": 1.39, "kinetic_energy": "81% on N and 15% on S"}, {"frequency_cm-1": 206, "part_pm_per_V": 0.8, "kinetic_energy": "55% on S, 29% on Ca and 13% on N"}, {"frequency_cm-1": 230, "part_pm_per_V": 0.37, "kinetic_energy": "65% on S and 27% on La"}]}, "of_the_largest_n3r_over_the_permittivity": {"light_polarised": "along c", "field": "along c", "refractive_index": 2.406, "r_pm_per_V": 2.93, "electrons_part_pm_per_V": -0.17, "ions_part_pm_per_V": 3.1, "clamped_permittivity_along_the_field": 15.1, "vibrations_that_give_most": [{"frequency_cm-1": 230, "part_pm_per_V": 1.79, "kinetic_energy": "65% on S and 27% on La"}, {"frequency_cm-1": 399, "part_pm_per_V": 0.84, "kinetic_energy": "82% on N and 15% on S"}]}, "r_pm_per_V": {"r22": -2.98, "r33": -2.93, "r13": -1.11, "r51": -0.39}, "electrons_parts_pm_per_V": {"r22": -0.84, "r33": 0.17, "r13": 0.64, "r51": 0.7}, "ions_parts_pm_per_V": {"r22": -2.14, "r33": -3.1, "r13": -1.75, "r51": -1.1}, "refractive_indices_for_light_polarised": {"across c": 2.526, "along c": 2.406}}, "ground_state": {"method": "r²SCAN", "program": "dft", "energy_above_hull_meV_per_atom": 65, "magnetic_order": "none"}, "notes_on_the_results": {"notes": ["The electrons' response keeps r²SCAN's own gap, which is about 2.3 eV on its k-mesh, though a mesh can miss the band edges. The cell is clamped, as above its acoustic resonances, so the part that a piezoelectric strain adds is left out.", "The product n³r is largest for about the same light and field as r."]}, "run_times": {"this_property": ["r²SCAN DFPT Raman tensors and χ⁽²⁾ with their ground state (4 atoms, 6×6×6 k-mesh, further k-points of its own for the field's response): 45 s on 16 vCPUs (Intel Xeon).", "r²SCAN DFPT Γ-point phonons, permittivity and Born charges with their ground state (4 atoms, 196 k-points, further k-points of its own for the field's response): 31 s on 4 vCPUs (Intel Xeon).", "Together these used 14 vCPU-minutes."]}}